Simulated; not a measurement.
{"formula": "Sn5Sb4Se", "space_group": "I4/mmm", "property": "Bader charges", "method": {"name": "r²SCAN+rVV10, with Bader's analysis of the density", "program": "our DFT code", "known_error": "In our tests on over 100 crystals, our DFT code's and VASP's mean charges of an element differed by 0.01 e in the median, and by about 0.3 e at most, in perchlorates, where our DFT code's match a calculation with all the electrons."}, "notes": ["Sites are numbered by element in the order of the structure's list, and are given only where an element's atoms differ by 0.05 e or more.", "A Bader charge is not an oxidation state: in a salt it's usually smaller, and in an alloy it also counts how the atoms share the space.", "Our own script averages the atoms' charges, and gives any maximum of the density on a bond between two like atoms of a non-metal or metalloid to those atoms.", "Electrons between the atoms, as in an electride, count as an atom's unless the density has a maximum there.", "The values leave out spin–orbit coupling."], "structure": {"cell": {"a": 4.294, "c": 30.409}, "sites": [["Sn", "2a", 0, 0, 0], ["Sn", "4e", 0, 0, 0.2007], ["Sn", "4e", 0, 0, 0.4012], ["Sb", "4e", 0, 0, 0.0994], ["Sb", "4e", 0, 0, 0.3007], ["Se", "2b", 0, 0, 0.5]], "relaxed_in": "r²SCAN+rVV10", "starting_structure": "a calculated one from the Alexandria database"}, "values": {"mean_charges_e": {"Sn": 0.47, "Sb": -0.37, "Se": -0.88}, "charges_of_unlike_sites_e": {"Sn1": 0.72, "Sn2": 0.37, "Sn3": 0.46}, "mean_basin_volumes_Å3": {"Sn": 25.0, "Sb": 31.3, "Se": 30.1}}, "ground_state": {"method": "r²SCAN+rVV10", "program": "our DFT code", "energy_above_hull_meV_per_atom": 25, "magnetic_order": "none"}, "run_times": {"this_property": ["Our DFT code, r²SCAN+rVV10 single point with Bader charges (10 atoms, 324 k-points): 34 s on 4 vCPUs (AMD EPYC)."]}}